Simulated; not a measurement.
{"material": "P-6m2 WN(0001) on R-3m LiPb(01-12)", "family": "joints between two conductors", "design": {"substrate": "LiPb", "film": "WN", "fit": 1}, "method": "One abrupt interface between two stoichiometric slabs in vacuum, at 0 K, with the film strained to the substrate. Indices are on the axes of each space group's standard setting. Each crystal was relaxed beforehand in r²SCAN+rVV10 in VASP. The learned potential PET-MAD ranked its faces and endings, and with D3 chose the arrangement, and but for magnetic metals and some other magnets set the film's thinning and inner displacements and each slab's far face, which DFT holds as they are. r²SCAN+rVV10 in our DFT code (PAW, 480 eV, dipole correction) relaxed up to 6 Å on each side of the interface, and the same atoms of each slab alone, for up to three pairs of endings. The values are those of the pair with the highest work of separation less the cost of its two cuts, which is the potential's less what the bare slabs gain in DFT.", "check_against_measurements": {"summary": "The works were compared with published values for 30 pairs. The 6 pairs of solid elements, whose values rest on estimated surface energies, were 0.27 J/m² off (root mean square), but the 24 of a metal on a carbide, nitride or boride, mostly measured as liquid drops and then raised by 28% (the median by which the solid metals' calculated surface energies exceed their liquids' measured surface tensions), were 1.3 J/m² too high on average, and their differences hardly beat predicting none (1.15 against 1.26 J/m²). The work functions of 41 faces, nearly all of elements, were 0.31 eV off, and 0.11 eV too low on average. Works between other compounds, and the distance, are unchecked. About a fifth of the library was added after this comparison: most of its magnets, ordered alloys and semimetals, every crystal of over 24 atoms, and those with Pr, Nd or a noble gas.", "properties": {"work of separation": {"bar": "missed, with an error in a change of 1.18 J/m², against a bar of 0.45 and 1.44 for predicting no change", "least_change_taken_as_resolved": "1.45 J/m²"}, "contact potential": {"bar": "missed, with an error in a change of 0.41 eV, against a bar of 0.30 and 0.82 for predicting no change", "least_change_taken_as_resolved": "0.45 eV"}}}, "warnings": ["Nothing tests how far the two crystals would react in time, or whether this interface could be grown. Other faces, endings or oxygen contents can give very different values."], "substrate": {"formula": "LiPb", "space_group": "R-3m", "lattice_lengths_A": [4.973, 4.973, 6.115], "face": "(01-12)", "cells_in_the_ending": 1, "outer_planes_before_relaxing": "LiPb, LiPb at 2.5 Å", "on_the_relaxed_bare_face": "each element's outermost atom lies at a depth of 0.0 Å for Li and 0.1 Å for Pb", "bare_work_function_eV": 3.84}, "film": {"formula": "WN", "space_group": "P-6m2", "lattice_lengths_A": [2.845, 2.845, 2.888], "face": "(0001)", "cells_in_the_ending": 1, "outer_planes_before_relaxing": "W, N at 1.4 Å, W at 2.9 Å", "on_the_relaxed_bare_face": "each element's outermost atom lies at a depth of 0.0 Å for W and 1.4 Å for N", "note": "The lattice lengths are the unstrained crystal's, and the bare levels the strained film's.", "bare_work_function_eV": 5.32}, "fit": "10 cells of WN(0001) on 4 of LiPb(01-12), with [10-10] along [2-1-10], in 70.0 Å² and 120 atoms; the film is strained by +0.9% and −1.0% in the plane and +0.2% along its normal", "values": {"work_of_separation_J_per_m2": 2.92, "shortest_distance_across_A": 2.84, "contact_potential_eV": 1.49}, "standard_errors": {}, "definitions": {"work_of_separation_J_per_m2": "The energy to part the interface into two relaxed slabs, with the film still strained.", "shortest_distance_across_A": "The shortest distance between an atom of the substrate and one of the film.", "contact_potential_eV": "The film's work function less the substrate's, on the bare faces that join."}, "search": ["the learned potential PET-MAD, with D3's dispersion, relaxed 32 placings of 2 pairs of endings, and has a work of separation of 2.76 J/m² for this one", "LiPb ends, before relaxing and in one cell of its face, in LiPb, LiPb at 2.5 Å", "WN ends, before relaxing and in one cell of its face, in W, N at 1.4 Å, W at 2.9 Å"], "other_endings": ["in the same DFT with WN ending in N, W at 1.4 Å, N at 2.9 Å, which ranks 0.37 J/m² behind: contact potential +3.30 eV and work of separation 2.54 J/m², with a bare work function of 7.14 eV for WN and N–Li nearest across (its joined cell's furthest atom, of Li, moved 1.16 Å)"], "bonding": "shortest distance across 2.84 Å (W–Pb, the film's atom first); contacts within 1.17 times their covalent radii and 0.7 Å of both atoms' shortest: W–Pb 20.0 per nm² at 2.84–3.47 Å, W–Li 17.1 per nm² at 2.85–3.12 Å", "structure": {"cell_A": [[0.0, 4.973, 0.0], [-14.085, 0.0, 0.0], [0.0, 0.0, 35.84]], "symbols": "Li Pb Li Pb Li Pb Li Pb Li Pb Li Pb Li Pb Li Pb Li Pb Li Pb Li Pb Li Pb Li Pb Li Pb Li Pb Li Pb Li Pb Li Pb Li Pb Li Pb N W N W N W N W N W N W N W N W N W N W N W N W N W N W N W N W N W N W N W N W N W N W N W N W N W N W N W N W N W N W N W N W N W N W N W N W N W N W N W N W", "substrate_atoms": 40, "positions_from_the_learned_potential_A": [[-10.55, 0.01, 6.83], [-8.79, 2.5, 6.83], [-10.54, 2.5, 9.36], [-8.79, 0.01, 9.28], [-10.54, 0.0, 11.8], [-8.78, 2.49, 11.8], [-10.53, 2.54, 14.3], [-8.78, 0.0, 14.17], [-10.61, 0.2, 16.82], [-8.8, 2.48, 16.82], [-7.03, 0.01, 6.83], [-5.27, 2.5, 6.83], [-7.02, 2.5, 9.36], [-5.27, 0.01, 9.28], [-7.02, 0.0, 11.8], [-5.26, 2.49, 11.8], [-7.02, 2.45, 14.3], [-5.26, 4.92, 14.17], [-6.96, 4.72, 16.82], [-5.26, 2.2, 16.78], [-3.51, 0.01, 6.83], [-1.75, 2.5, 6.83], [-3.5, 2.5, 9.36], [-1.74, 0.01, 9.28], [-3.5, 0.0, 11.8], [-1.74, 2.49, 11.8], [-3.5, 2.45, 14.3], [-1.74, 0.01, 14.17], [-3.57, 4.73, 16.82], [-1.69, 2.5, 16.82], [-14.07, 0.01, 6.83], [-12.31, 2.5, 6.83], [-14.07, 2.5, 9.36], [-12.31, 0.01, 9.28], [-14.07, 0.0, 11.8], [-12.3, 2.49, 11.8], [-14.06, 2.54, 14.3], [-12.3, 0.07, 14.16], [-13.99, 0.22, 16.82], [-12.3, 2.74, 16.8], [-2.46, 0.36, 29.01], [-2.46, 3.69, 27.88], [-2.46, 0.38, 26.34], [-2.46, 3.71, 24.97], [-2.46, 0.39, 23.55], [-2.46, 3.71, 22.11], [-2.47, 0.39, 20.73], [-2.46, 3.72, 19.3], [-5.28, 0.36, 29.01], [-5.28, 3.69, 27.88], [-5.28, 0.38, 26.34], [-5.28, 3.71, 24.97], [-5.28, 0.39, 23.54], [-5.28, 3.72, 22.09], [-5.28, 0.42, 20.68], [-5.28, 3.73, 19.27], [-3.87, 2.85, 29.01], [-3.87, 1.2, 27.88], [-3.87, 2.87, 26.34], [-3.87, 1.22, 24.97], [-3.87, 2.88, 23.55], [-3.87, 1.23, 22.1], [-3.87, 2.89, 20.72], [-3.86, 1.24, 19.25], [-8.09, 0.36, 29.01], [-8.09, 3.69, 27.88], [-8.1, 0.38, 26.34], [-8.1, 3.71, 24.97], [-8.09, 0.39, 23.55], [-8.09, 3.71, 22.11], [-8.08, 0.4, 20.73], [-8.09, 3.72, 19.31], [-6.68, 2.85, 29.01], [-6.68, 1.2, 27.88], [-6.69, 2.87, 26.34], [-6.69, 1.22, 24.97], [-6.68, 2.88, 23.54], [-6.68, 1.23, 22.1], [-6.68, 2.89, 20.72], [-6.69, 1.25, 19.25], [-10.91, 0.36, 29.01], [-10.91, 3.69, 27.88], [-10.91, 0.38, 26.34], [-10.91, 3.71, 24.97], [-10.91, 0.38, 23.55], [-10.92, 3.69, 22.1], [-10.91, 0.35, 20.71], [-10.89, 3.67, 19.26], [-9.5, 2.85, 29.01], [-9.5, 1.2, 27.88], [-9.5, 2.87, 26.34], [-9.51, 1.22, 24.97], [-9.5, 2.87, 23.55], [-9.51, 1.21, 22.11], [-9.5, 2.86, 20.74], [-9.49, 1.2, 19.3], [-13.73, 0.36, 29.01], [-13.73, 3.69, 27.88], [-13.73, 0.38, 26.34], [-13.73, 3.71, 24.97], [-13.73, 0.38, 23.54], [-13.72, 3.69, 22.1], [-13.73, 0.35, 20.71], [-13.74, 3.66, 19.25], [-12.32, 2.85, 29.01], [-12.32, 1.2, 27.88], [-12.32, 2.87, 26.34], [-12.32, 1.22, 24.97], [-12.32, 2.86, 23.54], [-12.32, 1.2, 22.09], [-12.32, 2.84, 20.69], [-12.32, 1.17, 19.26], [-1.05, 2.85, 29.01], [-1.05, 1.2, 27.88], [-1.05, 2.87, 26.34], [-1.05, 1.22, 24.97], [-1.05, 2.87, 23.55], [-1.04, 1.21, 22.11], [-1.05, 2.86, 20.73], [-1.06, 1.2, 19.3]], "relaxed_positions_A": [[-10.55, 0.01, 6.83], [-8.79, 2.5, 6.83], [-10.54, 2.5, 9.36], [-8.79, 0.01, 9.28], [-10.54, 0.0, 11.8], [-8.78, 2.49, 11.8], [-10.55, 2.51, 14.35], [-8.78, 0.0, 14.19], [-10.63, 0.22, 16.83], [-8.74, 2.43, 16.84], [-7.03, 0.01, 6.83], [-5.27, 2.5, 6.83], [-7.02, 2.5, 9.36], [-5.27, 0.01, 9.28], [-7.02, 0.0, 11.8], [-5.26, 2.49, 11.8], [-7.01, 2.47, 14.34], [-5.26, 4.96, 14.16], [-6.91, 4.7, 16.81], [-5.26, 2.19, 16.82], [-3.51, 0.01, 6.83], [-1.75, 2.5, 6.83], [-3.5, 2.5, 9.36], [-1.74, 0.01, 9.28], [-3.5, 0.0, 11.8], [-1.74, 2.49, 11.8], [-3.51, 2.47, 14.34], [-1.74, -0.0, 14.19], [-3.61, 4.71, 16.81], [-1.76, 2.47, 16.84], [-14.07, 0.01, 6.83], [-12.31, 2.5, 6.83], [-14.07, 2.5, 9.36], [-12.31, 0.01, 9.28], [-14.07, 0.0, 11.8], [-12.3, 2.49, 11.8], [-14.06, 2.51, 14.35], [-12.3, 0.02, 14.18], [-13.97, 0.23, 16.83], [-12.3, 2.76, 16.83], [-2.46, 0.37, 29.04], [-2.46, 3.7, 27.91], [-2.46, 0.39, 26.37], [-2.46, 3.71, 25.0], [-2.46, 0.38, 23.56], [-2.46, 3.69, 22.13], [-2.47, 0.39, 20.72], [-2.47, 3.74, 19.28], [-5.27, 0.37, 29.04], [-5.27, 3.7, 27.91], [-5.28, 0.39, 26.37], [-5.28, 3.71, 25.0], [-5.28, 0.38, 23.56], [-5.28, 3.7, 22.12], [-5.28, 0.4, 20.69], [-5.28, 3.74, 19.26], [-3.86, 2.85, 29.04], [-3.86, 1.21, 27.91], [-3.87, 2.88, 26.37], [-3.87, 1.23, 25.0], [-3.87, 2.87, 23.57], [-3.87, 1.23, 22.12], [-3.87, 2.88, 20.71], [-3.87, 1.23, 19.26], [-8.09, 0.37, 29.04], [-8.09, 3.7, 27.91], [-8.09, 0.39, 26.37], [-8.09, 3.71, 25.0], [-8.09, 0.38, 23.56], [-8.09, 3.69, 22.13], [-8.09, 0.39, 20.72], [-8.09, 3.74, 19.28], [-6.68, 2.85, 29.04], [-6.68, 1.21, 27.91], [-6.68, 2.88, 26.37], [-6.69, 1.23, 25.0], [-6.68, 2.87, 23.57], [-6.68, 1.23, 22.12], [-6.68, 2.88, 20.71], [-6.69, 1.23, 19.26], [-10.91, 0.37, 29.04], [-10.91, 3.7, 27.91], [-10.91, 0.39, 26.37], [-10.91, 3.71, 25.0], [-10.91, 0.38, 23.57], [-10.91, 3.68, 22.12], [-10.91, 0.35, 20.7], [-10.9, 3.7, 19.24], [-9.5, 2.85, 29.04], [-9.5, 1.21, 27.91], [-9.5, 2.88, 26.37], [-9.5, 1.23, 25.0], [-9.5, 2.86, 23.57], [-9.51, 1.21, 22.12], [-9.51, 2.87, 20.73], [-9.5, 1.2, 19.29], [-13.72, 0.37, 29.04], [-13.72, 3.7, 27.91], [-13.73, 0.39, 26.37], [-13.73, 3.71, 25.0], [-13.73, 0.38, 23.57], [-13.72, 3.68, 22.12], [-13.72, 0.35, 20.7], [-13.74, 3.69, 19.24], [-12.31, 2.85, 29.04], [-12.32, 1.21, 27.91], [-12.32, 2.88, 26.37], [-12.32, 1.23, 25.0], [-12.32, 2.86, 23.57], [-12.32, 1.2, 22.12], [-12.32, 2.85, 20.7], [-12.32, 1.19, 19.27], [-1.05, 2.85, 29.04], [-1.05, 1.21, 27.91], [-1.05, 2.88, 26.37], [-1.05, 1.23, 25.0], [-1.05, 2.86, 23.57], [-1.04, 1.21, 22.12], [-1.05, 2.86, 20.73], [-1.05, 1.2, 19.29]], "largest_force_eV_per_A": 0.007}, "run_times": ["structure search with the learned potential PET-MAD and D3 (120 atoms): 196 s on 16 vCPUs (AMD EPYC).", "r²SCAN+rVV10 relaxation of a slab in our DFT code, 5 runs (40 to 120 atoms): 32 to 443 s each on 16 vCPUs (AMD EPYC).", "r²SCAN+rVV10 single point of a slab in our DFT code, 5 runs (40 to 120 atoms): 31 to 397 s each on 16 vCPUs (AMD EPYC, Intel Xeon)."]}